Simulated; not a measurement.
{"material": "amorphous In₅₇Hf₂₄Zn₁₂Ga₇ oxide", "nominal_atomic_percent": {"Ga": 2.73, "Hf": 9.38, "In": 22.27, "O": 60.94, "Zn": 4.69}, "how_its_cells_were_made": "The learned potential PET-MAD-S 1.6 cooled 6 melts of about 101 atoms (starting temperature 3900 to 4400 K) at 85 to 97 K/ps, with its pressure corrected to DFT's, to 45% of their starting temperature, and then to 300 K in a few ps. VASP, in r²SCAN+rVV10 without spin, then relaxed each glass's atoms and volume at 0 K. Springs kept the hot anions from pairing. So fast a quench leaves more disorder than a real glass has, and the composition may really crystallise or unmix.", "cell": "Number 5 of 6. One cell's values scatter about the glass's.", "atoms_in_the_cell": {"Ga": 3, "Hf": 9, "In": 21, "O": 59, "Zn": 5}, "structure": {"method": "A learned potential's quench, last relaxed in r²SCAN+rVV10 by our DFT code.", "cubic_cell_side_angstrom": 10.869, "positions_angstrom": {"Ga": [[5.65, 7.17, 0.14], [5.31, 7.85, 4.21], [8.75, 8.25, 4.1]], "Hf": [[3.06, 5.54, 4.84], [8.18, 9.01, 9.01], [4.16, 4.02, 10.26], [9.08, 3.91, 0.22], [7.47, 6.47, 6.49], [0.58, 9.09, 10.31], [8.31, 0.5, 5.96], [0.96, 5.84, 0.23], [2.36, 8.93, 5.14]], "In": [[4.79, 5.82, 7.9], [0.66, 3.48, 3.06], [7.35, 3.47, 8.28], [0.79, 0.05, 7.8], [2.86, 8.77, 1.96], [5.99, 4.83, 2.57], [3.83, 9.92, 10.07], [6.23, 10.52, 2.79], [1.73, 7.06, 7.94], [0.11, 0.2, 3.95], [9.76, 5.66, 8.67], [0.99, 1.33, 0.7], [8.85, 10.52, 1.17], [3.85, 1.9, 1.51], [5.56, 2.96, 5.65], [8.48, 7.33, 1.22], [10.22, 4.94, 5.58], [1.62, 3.7, 8.58], [2.47, 1.85, 5.65], [8.29, 2.65, 3.08], [5.45, 10.23, 6.64]], "O": [[9.3, 6.88, 5.47], [1.29, 7.75, 0.9], [9.54, 9.65, 5.13], [9.85, 7.46, 2.86], [0.19, 0.37, 9.9], [9.52, 8.81, 10.86], [5.21, 5.71, 9.96], [8.04, 4.97, 9.6], [4.56, 3.86, 1.38], [6.03, 7.42, 7.46], [7.16, 2.03, 6.74], [2.75, 2.48, 10.54], [9.05, 1.13, 4.22], [1.98, 1.84, 7.76], [7.47, 9.96, 7.35], [5.03, 0.36, 0.91], [1.7, 10.68, 5.94], [6.38, 3.22, 3.82], [1.47, 5.11, 1.97], [5.63, 2.67, 9.61], [10.31, 2.71, 1.4], [2.51, 5.35, 9.84], [8.7, 4.72, 6.99], [8.67, 7.33, 7.92], [2.08, 1.94, 2.43], [3.79, 3.82, 8.16], [0.71, 2.12, 4.69], [10.71, 10.8, 1.88], [7.11, 8.02, 10.37], [2.11, 9.1, 8.81], [3.56, 3.63, 5.03], [8.4, 2.43, 9.85], [3.22, 6.33, 6.65], [6.17, 4.73, 6.75], [7.9, 10.77, 10.1], [0.06, 4.17, 9.92], [7.65, 3.99, 1.56], [1.13, 5.15, 4.53], [7.04, 7.62, 4.78], [4.14, 8.18, 0.26], [4.41, 1.3, 6.26], [0.61, 5.18, 7.39], [1.02, 7.98, 6.23], [7.44, 1.1, 1.78], [6.55, 10.79, 4.86], [7.88, 9.16, 2.51], [2.47, 7.34, 3.75], [9.81, 0.98, 7.24], [4.76, 10.82, 8.55], [4.78, 9.02, 2.91], [4.32, 8.8, 5.59], [1.85, 9.89, 3.49], [9.79, 5.82, 0.6], [2.2, 10.26, 0.46], [4.86, 6.04, 4.02], [9.62, 4.1, 3.8], [6.5, 6.63, 1.69], [10.22, 9.37, 8.39], [0.33, 7.1, 9.45]], "Zn": [[0.65, 6.63, 3.11], [6.64, 1.35, 10.72], [10.04, 8.4, 6.63], [9.29, 0.96, 9.1], [4.16, 1.8, 8.26]]}}, "density": {"method": "The volume that VASP's r²SCAN+rVV10 gave after the learned potential's quench.", "known_error": "It was 4% from the measured density (root mean square) in 45 oxide glasses and dense films.", "g_per_cm3": 7.11}, "thermal_conductivity": {"method": "Calculated by the harmonic theory of Allen and Feldman, in r²SCAN+rVV10 without spin, by our plane-wave PAW DFT code. That relaxed the cell's atoms again at its volume, to 0.003 eV/Å, and found its force constants by perturbation theory, at 500 eV and Γ. They were interpolated to 4×4×4 wavevectors, with the long-ranged forces of the Born charges. A mode's diffusivity sums its couplings to the others by the heat flux, and we gave that sum's delta function a Gaussian's standard deviation of 0.99 meV, which is four spacings of the lower half of the modes. The modes have Bose–Einstein statistics, and the structure is frozen at every temperature. Anharmonicity, the long free paths of sound waves, any electrons' heat and a film's interfaces are left out.", "known_error": "It usually reads low, and it failed its check on films. For about 55 bulk oxide glasses at room temperature, it gave a median 0.8 of the measured value, and 0.65 to 1.1 for eight in ten. About a quarter of those were measured as diffusivities, which we multiplied by our own heat capacities. For 19 oxide and nitride films the median was 0.8 too, but that range was 0.5 to 1.6, and it predicted the changes between one laboratory's films no better than assuming none. In–Zn and In–Ga–Zn oxides read 0.45 to 0.75, and no oxide of Hf or Zr could be checked. Other temperatures are nearly unchecked, and the cold values can be much lower still, as Si₃N₄'s was at 100 K.", "at_300_k_w_per_m_k": 0.768, "along_x_y_and_z_at_300_k_w_per_m_k": [0.822, 0.703, 0.78], "by_temperature_w_per_m_k": {"100 K": 0.424, "150 K": 0.56, "200 K": 0.656, "250 K": 0.722, "300 K": 0.768, "400 K": 0.824, "500 K": 0.855, "600 K": 0.873}}, "dielectric_response": {"method": "Perturbation theory in r²SCAN+rVV10 by our DFT code, on a shifted 2×2×2 mesh, with the ions' part from the harmonic modes at Γ. One soft mode can dominate that part in a cell.", "known_error": "These weren't themselves checked against measurements. In 356 oxide cells both constants were a median 2% above those of a method in VASP, whose static constant erred by about 25% against measured oxides. That one was 1.6 to 1.8 times too high for five of nine films with much La or Zr, and only 0.4 to 0.6 of the four highest measured constants, those of Nb₂O₅, SrTa₂O₆, LaLuO₃ and a bismuth borate.", "electronic_dielectric_constant": 4.19, "static_dielectric_constant": 14.6, "mean_born_charges_e": {"Ga": 3.07, "Hf": 4.75, "In": 3.27, "O": -2.23, "Zn": 2.16}}, "run_times": ["r²SCAN+rVV10 relaxation, perturbation theory with a field and Allen–Feldman sums in our DFT code (97 atoms): 639 s on 16 vCPUs (AMD EPYC)."]}